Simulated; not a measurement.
{"formula": "SrSb3Te6", "space_group": "P2_1/m", "property": "Bader charges", "method": {"name": "r²SCAN+rVV10, with Bader's analysis of the density", "program": "our DFT code", "known_error": "In our tests on over 100 crystals, our DFT code's and VASP's mean charges of an element differed by 0.01 e in the median, and by about 0.3 e at most, in perchlorates, where our DFT code's match a calculation with all the electrons."}, "notes": ["Sites are numbered by element in the order of the structure's list, and are given only where an element's atoms differ by 0.05 e or more.", "A Bader charge is not an oxidation state: in a salt it's usually smaller, and in an alloy it also counts how the atoms share the space.", "Our own script averages the atoms' charges, and gives any maximum of the density on a bond between two like atoms of a non-metal or metalloid to those atoms.", "Electrons between the atoms, as in an electride, count as an atom's unless the density has a maximum there.", "The values leave out spin–orbit coupling."], "structure": {"cell": {"a": 13.21, "b": 4.239, "c": 13.295, "beta": 112.98}, "sites": [["Sr", "2e", 0.0441, 0.25, 0.2121], ["Sb", "2e", 0.1481, 0.25, 0.6158], ["Sb", "2e", 0.4573, 0.25, 0.3517], ["Sb", "2e", 0.7108, 0.25, 0.9415], ["Te", "2e", 0.1057, 0.25, 0.9875], ["Te", "2e", 0.3766, 0.25, 0.553], ["Te", "2e", 0.469, 0.25, 0.1327], ["Te", "2e", 0.7349, 0.25, 0.7384], ["Te", "2e", 0.7867, 0.25, 0.22], ["Te", "2e", 0.9215, 0.25, 0.5843]], "relaxed_in": "r²SCAN+rVV10", "starting_structure": "a calculated one from the Alexandria database"}, "values": {"mean_charges_e": {"Sr": 1.44, "Sb": 0.63, "Te": -0.56}, "charges_of_unlike_sites_e": {"Sb1": 0.64, "Sb2": 0.66, "Sb3": 0.6, "Te1": -0.74, "Te2": -0.42, "Te3": -0.34, "Te4": -0.61, "Te5": -0.52, "Te6": -0.71}, "mean_basin_volumes_Å3": {"Sr": 19.8, "Sb": 26.1, "Te": 40.8}}, "ground_state": {"method": "r²SCAN+rVV10", "program": "our DFT code", "energy_above_hull_meV_per_atom": 65, "magnetic_order": "none"}, "run_times": {"this_property": ["Our DFT code, r²SCAN+rVV10 single point with Bader charges (20 atoms, 140 k-points): 35 s on 16 vCPUs (Intel Xeon)."]}}